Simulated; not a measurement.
{"material": "amorphous Ta₆₄Al₁₉Hf₁₇ oxide", "nominal_atomic_percent": {"Al": 5.89, "Hf": 5.27, "O": 68.99, "Ta": 19.84}, "how_its_cells_were_made": "The learned potential PET-MAD-S 1.6 cooled 6 melts of about 101 atoms (starting temperature 3900 to 4400 K) at 85 to 96 K/ps, with its pressure corrected to DFT's, to 45% of their starting temperature, and then to 300 K in a few ps. VASP, in r²SCAN+rVV10 without spin, then relaxed each glass's atoms and volume at 0 K. Springs kept the hot anions from pairing. So fast a quench leaves more disorder than a real glass has, and the composition may really crystallise or unmix.", "cells": 6, "density": {"method": "The volume that VASP's r²SCAN+rVV10 gave after the learned potential's quench.", "known_error": "It was 4% from the measured density (root mean square) in 45 oxide glasses and dense films.", "g_per_cm3": 7.35}, "thermal_conductivity": {"method": "Calculated by the harmonic theory of Allen and Feldman, in r²SCAN+rVV10 without spin, by our plane-wave PAW DFT code. That relaxed each cell's atoms again at its volume, to 0.003 eV/Å, and found its force constants by perturbation theory, at 500 eV and Γ. They were interpolated to 4×4×4 wavevectors, with the long-ranged forces of the Born charges. A mode's diffusivity sums its couplings to the others by the heat flux, and we gave that sum's delta function a Gaussian's standard deviation of 1.1 to 1.2 meV, which is four spacings of the lower half of the modes. The modes have Bose–Einstein statistics, and the structure is frozen at every temperature. Anharmonicity, the long free paths of sound waves, any electrons' heat and a film's interfaces are left out.", "known_error": "It usually reads low, and it failed its check on films. For about 55 bulk oxide glasses at room temperature, it gave a median 0.8 of the measured value, and 0.65 to 1.1 for eight in ten. About a quarter of those were measured as diffusivities, which we multiplied by our own heat capacities. For 19 oxide and nitride films the median was 0.8 too, but that range was 0.5 to 1.6, and it predicted the changes between one laboratory's films no better than assuming none. In–Zn and In–Ga–Zn oxides read 0.45 to 0.75, and no oxide of Hf or Zr could be checked. Other temperatures are nearly unchecked, and the cold values can be much lower still, as Si₃N₄'s was at 100 K.", "numerical_tests": "In tests on three to fourteen oxide cells each, other k-points, a higher cutoff or HSE06 moved the value at 300 K by under 2%. Twice the atoms moved Al₂O₃'s by 2%, and SiO₂'s by −1 ± 8%. VASP's force constants, with our own sum, agreed within 3% in two cells.", "cautions": ["Some of these results are doubtful; see the notes after them."], "at_300_k_w_per_m_k": 0.71, "its_standard_error_over_the_cells": 0.01, "by_cell_at_300_k_w_per_m_k": {"1": 0.725, "2": 0.716, "3": 0.702, "4": 0.666, "5": 0.706, "6": 0.745}, "thermal_diffusivity_at_300_k_mm2_per_s": 0.31, "by_temperature_w_per_m_k": {"100 K": 0.351, "150 K": 0.482, "200 K": 0.581, "250 K": 0.655, "300 K": 0.71, "400 K": 0.784, "500 K": 0.827, "600 K": 0.854}, "notes_on_the_results": {"cautions": ["In cell 3, some interpolated modes away from Γ are imaginary, and are left out."]}}, "minimum_thermal_conductivity": {"method": "Cahill and Pohl's formula, for comparison, with the speeds of sound from Voigt's averages of VASP's r²SCAN+rVV10 elastic constants. For those a learned potential proposed how the ions follow a strain.", "known_error": "For about 75 oxides and nitrides, the value at 300 K was a median 1.0 times the measured one, and 0.7 to 1.6 for eight in ten. Such cells' Young's moduli average about a fifth under the measured ones, so the speeds are probably a tenth low.", "longitudinal_and_transverse_speeds_km_per_s": [4.34, 2.41], "at_300_k_w_per_m_k": 0.84, "at_high_temperature_w_per_m_k": 0.92}, "thermodynamics": {"method": "Our harmonic sums over the same r²SCAN+rVV10 modes of our DFT code, at constant volume.", "known_error": "They weren't checked against measurements. They leave out anharmonicity, expansion, the glass transition and the configurational entropy.", "heat_capacity_j_per_g_k": {"100 K": 0.129, "150 K": 0.193, "200 K": 0.243, "250 K": 0.282, "300 K": 0.312, "400 K": 0.352, "500 K": 0.376, "600 K": 0.39}, "vibrational_entropy_at_300_k_j_per_k_and_mole_of_atoms": 19.2, "zero_point_energy_mev_per_atom": 74.4}, "vibrations": {"method": "Our sums over the same harmonic r²SCAN+rVV10 modes and Allen–Feldman diffusivities of our DFT code, with the cells pooled. A participation ratio is 1 where all atoms share a mode's energy equally.", "known_error": "They weren't checked against measurements. In four cells of various glasses, VASP's wavenumbers agreed within about 5 cm⁻¹ (root mean square). So small a cell describes the lowest band poorly, and overstates a localised mode's participation ratio.", "columns": ["per cent of the modes", "their mean diffusivity in mm²/s", "per cent of the conductivity at 300 K", "their mean participation ratio at Γ", "per cent of the infrared intensity at Γ, by the Born charges of every cell"], "by_wavenumber_per_cm": {"0 to 100": [9.9, 0.501, 21.9, 0.22, 0.7], "100 to 200": [16.8, 0.325, 23.3, 0.32, 3.8], "200 to 300": [15.5, 0.297, 18.2, 0.38, 11.2], "300 to 400": [13.5, 0.29, 13.9, 0.36, 14.5], "400 to 500": [12.2, 0.223, 8.4, 0.28, 14.0], "500 to 600": [9.2, 0.202, 4.8, 0.22, 16.2], "600 to 700": [8.0, 0.241, 4.0, 0.21, 17.1], "700 to 800": [5.7, 0.286, 2.8, 0.21, 12.3], "800 to 900": [5.0, 0.304, 2.0, 0.21, 6.6], "900 to 1000": [3.6, 0.185, 0.7, 0.11, 3.0], "1000 to 1100": [0.6, 0.052, 0.0, 0.05, 0.5]}}, "dielectric_response": {"method": "Perturbation theory in r²SCAN+rVV10 by our DFT code, on a shifted 2×2×2 mesh, with the ions' part from the harmonic modes at Γ. One soft mode can dominate that part in a cell, so these are medians over every cell.", "known_error": "These weren't themselves checked against measurements. In 356 oxide cells both constants were a median 2% above those of a method in VASP, whose static constant erred by about 25% against measured oxides. That one was 1.6 to 1.8 times too high for five of nine films with much La or Zr, and only 0.4 to 0.6 of the four highest measured constants, those of Nb₂O₅, SrTa₂O₆, LaLuO₃ and a bismuth borate.", "electronic_dielectric_constant": 4.01, "static_dielectric_constant": 17.0, "mean_born_charges_e": {"Al": 3.26, "Hf": 5.1, "O": -2.34, "Ta": 5.8}}, "run_times": ["r²SCAN+rVV10 relaxation, perturbation theory with a field and Allen–Feldman sums in our DFT code, 6 runs (100 to 103 atoms): 539 to 821 s each on 16 vCPUs (AMD EPYC)."]}